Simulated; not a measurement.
{"formula": "SrMg2", "space_group": "P6_3/mmc", "property": "surface energy and work function", "of": {"face": "(1 0 -1 1)", "termination": "half a plane of Mg, with Mg at 0.40 Å and Sr at 0.52 Å beneath it as cut"}, "method": {"name": "r²SCAN on a slab", "program": "dft", "known_error": "In our r²SCAN tests, work functions were 0.2 eV too low on average and up to 0.7 (37 faces of 16 crystals), and five elements' mean surface energies within 21% of measurement; compounds' are untested."}, "notes": ["The surface stress is rough: in our test on one face of a metal, it went from 0.8 to 1.9 N/m with the mesh and the thickness.", "The cut leaves half of one plane on each side, and a face that ends in a whole plane can have very different values.", "The slab is bare and stoichiometric. A learned potential (PET-OMat) chose its cut and starting positions, from which r²SCAN relaxed it. A reconstruction may have been missed, and no other thickness was tried."], "structure": {"cell": {"a": 6.463, "c": 10.423}, "sites": [["Sr", "4f", "1/3", "2/3", 0.0604], ["Mg", "2a", 0, 0, 0], ["Mg", "6h", 0.8341, 0.6682, 0.25]], "relaxed_in": "r²SCAN", "starting_structure": "a calculated one from the Materials Project", "slab": {"atoms": 72, "thickness_A": 14.8, "surface_cell": {"a": 12.26, "b": 12.93, "gamma": 105.3}}}, "values": {"surface_energy_J_per_m2": 0.68, "work_function_eV": 2.71, "tensile_surface_stress_averaged_over_directions_N_per_m": 0.3, "outer_atoms_move_out_from_slab_middle_A": {"Mg": -0.34}}, "ground_state": {"method": "r²SCAN", "program": "dft", "energy_above_hull_meV_per_atom": 0, "magnetic_order": "none"}, "notes_on_the_results": {"notes": ["The cut breaks 22.2 Sr–Mg (3.78 to 3.79 Å), 11.8 Mg–Mg (3.20 to 3.22 Å) and 6.5 Sr–Sr (3.94 to 3.95 Å) bonds per nm², for the two new faces together.", "Another cut of this face gives 0.69 J/m², as the mean of its two sides.", "Another cut of this face gives 0.68 J/m², as the mean of its two sides."]}, "run_times": {"this_property": ["The learned potential PET-OMat, first guess at the structure, which DFT may not use (12 atoms): 10 s on 4 vCPUs (AMD EPYC).", "The learned potential PET-OMat, screening and relaxations of candidate slabs, 3 runs (at most 112 atoms): from 30 s (1 face) to 3.7 min (12 faces) on 16 vCPUs (AMD EPYC), summing to 5.3 min.", "r²SCAN relaxation in a fixed cell, 7 runs (cell with vacuum, 4 steps): from 12 s (12 atoms, 36 k-points) to 99 s (36 atoms, 18 k-points) on 16 vCPUs, summing to 6.2 min.", "r²SCAN single point, 10 runs: from 18 s (12 atoms, 567 k-points) to 2.7 min (72 atoms, 25 k-points, cell with vacuum) on 16 vCPUs, summing to 9.7 min.", "r²SCAN single point, 2 runs (12 atoms, 81 k-points, cell with vacuum): 38 to 43 s each on 4 vCPUs (Intel Xeon).", "Together these used 5.7 vCPU-hours.", "These runs were for 7 cuts of its faces together."]}}